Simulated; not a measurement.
{"formula": "CsKTl2Br4", "space_group": "P2/m", "property": "electric field gradients and quadrupole couplings", "method": {"name": "r²SCAN+rVV10", "program": "dft", "known_error": "In our tests on 74 crystals, 83 quadrupole couplings of various elements lay typically 10% from the measured ones, and within 25% four times in five, though small ones can be far off."}, "notes": ["The gradients are for atoms at rest. Vzz is the tensor's principal value of largest size. A coupling is the size of eQVzz/h, for the isotope's tabulated quadrupole moment Q (Stone, IAEA, INDC(NDS)-0833, 2021). A site's number counts its element's sites in the structure's order.", "Spin–orbit coupling is left out, which can move the gradients at and beside Tl. In our tests it moved some heavy elements' by next to nothing, and Bi's in Bi₂Se₃ by over half.", "We haven't compared a gradient at Tl1 and Tl2 with measurement, so the known error doesn't cover it.", "The remaining notes are on the crystal's structure and ground state.", "Without spin–orbit coupling, the gap in r²SCAN+rVV10 of a halide of Tl or Pb is typically about 10% too narrow.", "With spin–orbit coupling a gap in r²SCAN+rVV10 is usually too narrow, so it needn't be nearer the real one than the gap without."], "caution": "Some of these results are doubtful; see the notes after them.", "values": {"sites": {"Cs": {"Vzz_1e21_V_per_m2": 2.09, "asymmetry": 0.86, "isotope": "133Cs", "quadrupole_coupling_size_MHz": 0.174, "highest_NQR_line_MHz": 0.034}, "K": {"Vzz_1e21_V_per_m2": -0.39, "asymmetry": 0.97, "isotope": "39K", "quadrupole_coupling_size_MHz": 0.565, "highest_NQR_line_MHz": 0.323}, "Tl1": {"Vzz_1e21_V_per_m2": -1.78, "asymmetry": 0.71}, "Tl2": {"Vzz_1e21_V_per_m2": -1.44, "asymmetry": 0.47}, "Br1": {"Vzz_1e21_V_per_m2": -2.75, "asymmetry": 0.24, "Vzz_axis": "along its bonds to Cs and Tl", "isotope": "79Br", "quadrupole_coupling_size_MHz": 20.5, "highest_NQR_line_MHz": 10.4}, "Br2": {"Vzz_1e21_V_per_m2": 2.73, "asymmetry": 0.13, "Vzz_axis": "along its bonds to K and Tl", "isotope": "79Br", "quadrupole_coupling_size_MHz": 20.4, "highest_NQR_line_MHz": 10.2}}}, "structure": {"cell": {"a": 8.257, "b": 4.767, "c": 8.319, "beta": 109.34}, "sites": [["Cs", "1a", 0, 0, 0], ["K", "1f", 0, 0.5, 0.5], ["Tl", "1e", 0.5, 0.5, 0], ["Tl", "1g", 0.5, 0, 0.5], ["Br", "2m", 0.2541, 0, 0.7395], ["Br", "2n", 0.2636, 0.5, 0.2673]], "relaxed_in": "r²SCAN+rVV10", "starting_structure": "a calculated one from the Alexandria database"}, "ground_state": {"method": "r²SCAN+rVV10", "program": "dft", "energy_above_hull_meV_per_atom": 46, "magnetic_order": "none"}, "notes_on_the_results": {"notes": ["By Löwdin's projections, Br1's p orbital along the axis of Vzz holds 1.81 electrons, and the two across it 1.85 each on average; Br2's p orbital along the axis of Vzz holds 1.84 electrons, and the two across it 1.80 each on average. These counts move charge from anions to cations, so they compare only between sites with like neighbours, and to about 0.03 electron. In our tests an imbalance of under 0.2 electron followed the gradient poorly.", "Where the asymmetry is near 1, Vzz's sign and axis say little."]}, "run_times": {"this_property": ["r²SCAN+rVV10 single point with electric field gradients (8 atoms, 120 k-points): 18 s on 4 vCPUs (Intel Xeon).", "r²SCAN+rVV10 single point (8 atoms, 120 k-points): 36 s on 4 vCPUs (Intel Xeon).", "Together these used 3.6 vCPU-minutes."]}}